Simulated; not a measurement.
{"formula": "Ti6Co5Ga", "space_group": "Immm", "property": "magnetic ground state among collinear orders", "method": {"name": "r²SCAN", "program": "dft", "known_error": "On metals of V to Ni other than oxides and halides in our tests, it told rightly whether a magnet has a net moment or is an antiferromagnet in 82 of 96, made strong magnets' net moments 14% too large on average, and gave moments to 13 of 22 that have no magnetic order. Its competing phases and elements may have used any of our builds. Put on one zero, their energies agreed within 0.13 meV per atom in nine of ten, but about one magnetic run in fifty ended in another state."}, "notes": ["The moments are spins alone, and a site's is that within a sphere whose radius is about 0.4 of its atom's shortest bond.", "A label such as Ti1 counts that element's sites, in the structure's order.", "The polarisation is averaged over about 0.1 eV.", "Moments that are too large can reverse the polarisation's sign, as they do in iron.", "r²SCAN puts the magnetic metals Cr, Fe and Co too low in energy beside many of their compounds, so one that has been made can seem unstable, most of all where that element is among its competing phases.", "In our tests r²SCAN made most magnetic metals' net moments too large, a few by over half. A weak moment can be several times too large, and even a large one may not be real."], "caution": "Some of these results are doubtful; see the notes after them.", "values": {"magnetic_order": "ferromagnetic", "kind_of_order_is_decided_in_this_method": true, "net_moment_μB_per_formula_unit": 5.38, "magnetisation_T": 0.38, "site_moments_μB": {"Ti1": -0.16, "Ti2": -0.18, "Co1": 1.53, "Co2": 1.4, "Co3": 1.55, "Ga": 0.05}, "spin_polarisation_at_fermi_level_percent": 73, "list_of_orders": [{"order": "parallel spins", "energy_meV_per_magnetic_atom": 0}, {"order": "spins opposed in none of the Co1–Co2 pairs at 3.02 Å, 1/4 of the Co2–Co3 pairs at 3.03 Å and all of the Co3–Co3 pairs at 4.19 Å", "energy_meV_per_magnetic_atom": 21}, {"order": "spins opposed in none of the Co1–Co2 pairs at 3.02 Å, 1/4 of the Co2–Co3 pairs at 3.03 Å and none of the Co3–Co3 pairs at 4.19 Å", "energy_meV_per_magnetic_atom": 23}, {"order": "spins opposed in all of the Co1–Co2 pairs at 3.02 Å, none of the Co2–Co3 pairs at 3.03 Å and none of the Co3–Co3 pairs at 4.19 Å", "energy_meV_per_magnetic_atom": 37}]}, "structure": {"cell": {"a": 4.261, "b": 6.057, "c": 12.786}, "sites": [["Ti", "4g", 0, 0.24, 0], ["Ti", "8l", 0, 0.2543, 0.3299], ["Co", "2b", 0, 0.5, 0.5], ["Co", "4i", 0, 0, 0.1671], ["Co", "4j", 0.5, 0, 0.3363], ["Ga", "2c", 0.5, 0.5, 0]], "relaxed_in": "r²SCAN", "starting_structure": "a calculated one from the Alexandria database"}, "ground_state": {"method": "r²SCAN", "program": "dft", "energy_above_hull_meV_per_atom": 32}, "notes_on_the_results": {"notes": ["By their coarse meshes of k-points, the list's energies can be several meV off.", "This is the lowest state found from 24 collinear starts. The list's distances and energies, per Co, are from rougher runs with fewer k-points, on the structure relaxed from parallel spins. With the two compared states relaxed and with the full k-points, the best other state lies 17.0 meV per Co higher. The list leaves out further states, from +41 up."]}}